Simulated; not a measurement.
{"formula": "Li3Mn2NpSe6", "space_group": "C2/m", "property": "orbital make-up of the electronic states", "method": {"name": "r²SCAN, with Löwdin's projections of the states", "program": "our DFT code", "known_error": "In our tests on 61 crystals, our DFT code and VASP agreed within 0.05 eV on a centre and 1 point on a share nine times in ten, but another choice of orbitals often changes a share by 10 to 60% of itself, and typically moves a centre by 0.1 eV, or by 0.3 for an early metal's d and 0.7 for a metal's p."}, "notes": ["Our DFT code projects the states on free atoms' orbitals, made orthogonal by Löwdin's method, and our own script averages over energy, so counts and shares are approximate.", "A shell's centre is the mean energy of the middle 80% of its filled states, over all its element's atoms, and its marks are the means around their 10% and 90% points. Its count includes its share of the bonds, so a formally empty shell has one too.", "Energies are from the Fermi level, and states are counted down to −12 eV, or −17 for Np 6d and Se 4p. A shell may have gaps between its marks, so its centre is a mean and needn't be a level. Weight in a distant band can pull a mark far out, and the centre too.", "In reality the 5f states of Np are much changed by spin–orbit coupling and by correlation, which are left out, so their figures are only a rough guide.", "Densities of states are of both spins, and are converged to about 5%, except beside narrow peaks and in dips. Those at the Fermi level are averaged over about 0.1 eV, so beside a steep edge they take in its tail.", "The rest of the states lies in shells that aren't named, such as most elements' outer s, or in no orbital, as between the atoms. Most metals' empty p shells aren't projected on, so their neighbours' counts and shares take in part of that weight.", "The d shell of Np is wide enough to take in part of the neighbours' states, so its weight in the filled states and at the Fermi level can be too high.", "These states are calculated without spin–orbit coupling, which would split Se 4p.", "The remaining notes are on the crystal's structure and ground state.", "A partly filled 5f shell has several states in r²SCAN, and a calculation can end in one that is up to 0.1 eV per atom above the lowest, with another gap and another ranking of the magnetic orders.", "The ground state's moments on neptunium are the spins alone, without the orbital moments that spin–orbit coupling brings. The real moments on neptunium, and their order, may be quite different, or they may vanish.", "Without a U, r²SCAN can turn an insulating sulfide or selenide with moments into a metal, as r²SCAN did GaV₄S₈ in our tests, though most such metals had no gap in HSE06 either.", "r²SCAN can give a metal moments that are too large, or that the real one lacks, and can choose the wrong order."], "caution": "The crystal's structure or ground state is in some doubt; see the notes after the results.", "values": {"filled_shells": {"Mn 3d": {"electrons_per_atom": 5.3, "centre_eV": -3.3, "lower_mark_eV": -4.3, "upper_mark_eV": -1.5}, "Np 6d": {"electrons_per_atom": 2.4, "centre_eV": null, "lower_mark_eV": null, "upper_mark_eV": -1.8}, "Np 5f": {"electrons_per_atom": 4.0, "centre_eV": -1.18, "lower_mark_eV": -2.2, "upper_mark_eV": -0.6}, "Se 4p": {"electrons_per_atom": 4.8, "centre_eV": -2.7, "lower_mark_eV": -4.4, "upper_mark_eV": -1.1}}, "states_at_the_fermi_level_per_eV_per_atom": 0.41, "mean_states_per_eV_per_atom_in_ranges_from_the_fermi_level": {"−1.5 to 0 eV": 0.53, "−0.3 to 0 eV": 0.4, "0 to 0.3 eV": 0.28, "0 to 1.5 eV": 0.3}, "shares_at_the_fermi_level_percent": {"Se 4p": 67, "Mn 3d": 20, "Np 5f": 8, "Np 6d": 2, "the rest": 3}, "states_at_the_fermi_level_per_eV_per_atom_of_its_element": {"Mn 3d": 0.49, "Np 6d": 0.084, "Np 5f": 0.41, "Se 4p": 0.56}}, "structure": {"cell": {"a": 6.678, "b": 11.601, "c": 6.818, "beta": 109}, "sites": [["Li", "2a", 0, 0, 0], ["Li", "4g", 0, 0.3342, 0], ["Mn", "4h", 0, 0.1667, 0.5], ["Np", "2d", 0, 0.5, 0.5], ["Se", "4i", 0.2328, 0, 0.7436], ["Se", "8j", 0.2434, 0.1745, 0.2583]], "relaxed_in": "r²SCAN", "starting_structure": "a calculated one from the Alexandria database"}, "ground_state": {"method": "r²SCAN", "program": "our DFT code", "energy_above_hull_meV_per_atom": 3, "magnetic_order": "ferromagnetic"}, "notes_on_the_results": {"notes": ["Part of Np 6d lies far down, among the s bands, which pull its lower mark down to −12.9 eV, and can pull its centre too, which comes out at −4.65 eV, so neither is given as a value.", "Within 1.5 eV of the Fermi level the density of states, per eV and atom and averaged over about 0.1 eV, is highest (1.01) at −1.35 eV. Unaveraged, it is under 0.002, as in a gap or a very light band, from about +0.33 to +0.83 eV.", "The remaining notes are on the crystal's structure and ground state.", "The ground state's Fermi level lies about 0.3 eV below a gap of about 0.5 eV, with 1 hole between them for every 12 atoms. r²SCAN puts the filled 5f levels of neptunium too high and the empty ones too low, which can close a gap, and then makes its magnetic order unreliable."]}, "run_times": {"this_property": ["Our DFT code, r²SCAN single point with density of states (12 atoms, 294 k-points, 1,440-point k-mesh for the density of states, spin-polarised): 78 s on 16 vCPUs (AMD EPYC)."]}}